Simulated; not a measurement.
{"formula": "MgIrSn4", "space_group": "I4/mcm", "property": "Mössbauer parameters", "of": {"nucleus": "119Sn"}, "method": {"name": "r²SCAN", "program": "dft", "known_error": "In our tests its isomer shifts missed 27 measured ones by 0.12 mm/s on average, and its splittings were typically a quarter off, and too large for tin(II)."}, "notes": ["The parameters are for atoms at rest. Velocities are for the γ ray of 23.87 keV. The splitting has the sign of eQVzz, for the excited level's tabulated quadrupole moment Q of −132 mb (Stone, IAEA, INDC(NDS)-0833, 2021).", "The isomer shift is against CaSnO₃ or SnO₂, from the density at the nucleus by a straight line that is fitted to the measured shifts of 27 sites. How well it ranks similar crystals hasn't been tested.", "Spin–orbit coupling is left out, which can move the gradients at and beside Ir and Sn. In our tests it moved some heavy elements' by next to nothing, and Bi's in Bi₂Se₃ by over half.", "Where the asymmetry is near 1, the signs and Vzz's axis say little.", "The remaining notes are on the crystal's structure and ground state.", "r²SCAN puts grey tin, the reference for Sn, about 0.1 eV per atom too far below white tin, the metal (against the real difference in Mehl et al., arXiv:2010.07168). So a metal's formation energy can be about 0.1 eV too high for each Sn atom, as our fit to measured intermetallics also finds, with a wide scatter. That changes its energy above the hull only where elemental Sn is a competing phase."], "values": {"sites": {"Sn": {"isomer_shift_mm_per_s": 2.31, "quadrupole_splitting_mm_per_s": 0.46, "Vzz_1e21_V_per_m2": -4.9, "asymmetry": 0.94, "Vzz_axis": "at right angles to c"}}}, "structure": {"cell": {"a": 6.77, "c": 11.707}, "sites": [["Mg", "4c", 0, 0, 0], ["Ir", "4a", 0, 0, 0.25], ["Sn", "16l", 0.1552, 0.6552, 0.14]], "relaxed_in": "r²SCAN", "starting_structure": "a calculated one, made by putting other elements into a structure from the Materials Project or the Crystallography Open Database and relaxing it with the learned potential PET-OMat"}, "ground_state": {"method": "r²SCAN", "program": "dft", "energy_above_hull_meV_per_atom": 88, "magnetic_order": "none"}, "notes_on_the_results": {"notes": ["By Löwdin's projections, Sn's valence shell holds 1.58 s and 2.70 p electrons, of which the p orbital along the axis of Vzz holds 0.98 electrons, and the two across it 0.86 each on average. These counts move charge from anions to cations, so they compare only between sites with like neighbours, and to about 0.03 electron. In our tests an imbalance of under 0.2 electron followed the gradient poorly. In a few test crystals an s electron was worth about +3.6 mm/s of shift, and a p electron −0.4."]}, "run_times": {"this_property": ["r²SCAN single point with electric field gradients (12 atoms, 800 k-points): 12 s on 16 vCPUs (Intel Xeon).", "r²SCAN single point with electric field gradients (12 atoms, 432 k-points): 39 s on 4 vCPUs (Intel Xeon).", "r²SCAN single point (12 atoms, 432 k-points): 58 s on 4 vCPUs (Intel Xeon).", "Together these used 9.7 vCPU-minutes."]}}